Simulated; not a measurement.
{"formula": "KBaPSe4", "space_group": "Pnma", "property": "large polarons", "method": {"name": "r²SCAN+rVV10, by Fröhlich's model and Feynman's solution of it, from the band masses, the Born charges and the vibrations at Γ, with the response to a field in r²SCAN", "program": "dft", "known_error": "In our tests on six simple semiconductors and halides, the electrons' coupling lay within 20% of the value that follows from measurements in five (listed by Devreese, arXiv:cond-mat/0004497) and was half of it in CuCl (whose measured phonon we took from memory), and holes, edges of d or f bands and compounds of Pb, Bi or Po weren't tested."}, "notes": ["Spin–orbit coupling is left out. Where an edge is made of the levels of Se, other than s levels, it can change that carrier's mass severalfold, and the other values change with the mass.", "Masses are in electron masses, at the polar phonons' energy from each band edge, and α is the Fröhlich coupling. The model leaves out short-range forces, which can trap a carrier whatever its α.", "The remaining notes are on the crystal's structure and ground state.", "The gap in r²SCAN+rVV10 is typically 20 to 30% too narrow, by our tests."], "caution": "Some of these results are doubtful; see the notes after them.", "structure": {"cell": {"a": 12.119, "b": 6.987, "c": 10.219}, "sites": [["K", "4c", 0.1211, 0.25, 0.1683], ["Ba", "4c", 0.1448, 0.25, 0.6156], ["P", "4c", 0.3206, 0.25, 0.897], ["Se", "4c", 0.4202, 0.25, 0.0788], ["Se", "4c", 0.4189, 0.25, 0.7154], ["Se", "8d", 0.2142, 0.5043, 0.893]], "relaxed_in": "r²SCAN+rVV10", "starting_structure": "a measured one from the Crystallography Open Database"}, "values": {"electron_frohlich_coupling": null, "electron_polaron_binding_meV": null, "electron_polaron_mass_m_e": null, "hole_frohlich_coupling": null, "hole_polaron_binding_meV": null, "hole_polaron_mass_m_e": null, "mean_longitudinal_polar_phonon_meV": null}, "ground_state": {"method": "r²SCAN+rVV10", "program": "dft", "energy_above_hull_meV_per_atom": 0, "magnetic_order": "none"}, "notes_on_the_results": {"notes": ["A polar vibration is so soft that the coupling depends on small errors in the forces. The lowest polar one lies at 19 cm⁻¹, and its kinetic energy is 99% Se. Adding (2.5 meV)² to the square of each vibration's energy changes the coupling by more than our limit of 8%.", "ε∞ is 4.54 and ε₀ is 9.41, and 1/ε∞ − 1/ε₀, as a mean over directions, is 0.112. The longitudinal polar modes that screen most lie between 7 and 55 meV. One mean stands for them only roughly. Of all this, only ε∞ counts as a value.", "Electrons, at Γ: the conductivity mass is 0.63, and α uses ⟨√m⟩² = 0.66. Summed over the polar modes, α is 2.86, and with a mean phonon of 15 meV the length √(ħ/2mω) is 19.4 Å. The polaron is bound by 45.1 meV, and its mass is 1.2. None of these numbers for the electrons counts as a value, since they rest on that soft vibration.", "Holes, at Γ: the conductivity mass is 1.1, and α uses ⟨√m⟩² = 1.7. Summed over the polar modes, α is 4.40, and with a mean phonon of 16 meV the length √(ħ/2mω) is 11.7 Å. The polaron is bound by 74.4 meV, and its mass is 49. With the band's anisotropy, the coupling is taken to add to the polaron's mass as α = 8.46 would in a round band. By direction and band, the masses run from about 0.35 to 12 or more, so one mass stands for them only roughly. The polaron's mass is unsure, since at so strong a coupling it rises steeply with any error in α, and the carrier may trap itself. None of these numbers for the holes counts as a value, since they rest on that soft vibration.", "The lowest vibration at Γ, at 19 cm⁻¹, is too near zero to tell whether the crystal would distort.", "With so narrow a calculated gap, ε∞ and a light band's mass can be far off, and the polarons' values with them."]}, "run_times": {"this_property": ["r²SCAN+rVV10 finite-difference Γ-point phonons with their ground state (28 atoms, 45 k-points): 25 s on one H100 GPU.", "r²SCAN+rVV10 finite-difference Γ-point phonons with their ground state (28 atoms, 96 k-points): 27 min on 16 vCPUs (AMD EPYC).", "r²SCAN DFPT permittivity and Born charges with their ground state (28 atoms, 45 k-points, 96-point k-mesh for the density and further k-points of its own for the field's response): 9.7 min on 16 vCPUs (AMD EPYC).", "r²SCAN+rVV10 single point with band energies (28 atoms, 12 k-points, bands at 56 k-points): 42 s on 16 vCPUs (Intel Xeon).", "Together these used 9.9 vCPU-hours and 25 s of an H100."]}}